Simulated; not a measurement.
{"conductor": "HfN (rock salt)", "boundary": "Σ67 (337)[1-10] symmetric tilt boundary", "disorientation_deg": 60.5, "series": ["The resistance of grain boundaries in HfN (rock salt): symmetric tilt about [1-10]", "The resistance of the Σ67 (337)[1-10] symmetric tilt boundary in cubic conductors"], "method": "Landauer transmission at zero bias between two semi-infinite perfect crystals, from plane-wave PAW DFT in our DFT code, in r²SCAN, PBEsol, LAK (the meta-GGA of Lebeda, Aschebrock and Kümmel) and PBEsol+SOC (with spin–orbit coupling), all on one structure. The junction's potential comes from a slab of 196 atoms, with about 15 Å or more of each crystal, k-points that span 57 Å or more, Fermi–Dirac occupations at 300 K and no search for lower electronic states. Each crystal's potential comes from a bulk run of its own. The plane waves fade out smoothly around 510 eV in r²SCAN, 480 eV in PBEsol, 570 eV in LAK and 480 eV in PBEsol+SOC. The conductance per area, G, is averaged over the electrons' energies at 300 K, with the atoms at rest, and is summed over 343 inequivalent k-points in r²SCAN, on a fixed mesh of 36×36. With G₁ and G₂ the perfect crystals' ballistic conductances, the specific resistance is 1/G − (1/G₁ + 1/G₂)/2, a formula that takes the arriving electrons' directions to be randomised. 1 fΩ m² is 10⁻¹⁵ Ω m². In r²SCAN, PBEsol, LAK and PBEsol+SOC we left out the program's second self-consistent run, at 300 K and on refined k-points.", "structure_found_by": "The clean boundary is flat, ordered and at 0 K. 3,638 trials on interatomic potentials, ranked by the learned potential PET-MAD, proposed its forms, at the crystal's own composition. r²SCAN relaxed the best in a periodic bicrystal, whose boundaries are about 13 Å apart, and this is the lowest that ended soundly, or the simplest that ties with it. It was then set between two perfect crystals at r²SCAN's lattice, which were held at the offset of that bicrystal's grains, and r²SCAN relaxed the 25 Å between them again, in a slab with about 7 Å or more of each.", "tests": "On 15 ordered grain boundaries in 11 conductors, 25 Å of each crystal in the slab changed the resistance by at most 0.5%. Relaxing a region about 10 Å thicker around each of those boundaries changed its resistance by at most 2%. As a second code, SIESTA with TBtrans repeated 200 of our smaller ordered boundaries in PBEsol, on the same structures and by the same formula. Of those, 95 had a guest, and 183 were drawn at random. It gave no result on 2 more. Our DFT code's whole resistance differed from SIESTA's by a median 1.3%, and by at most 20%.", "lab_check": "We found no usable measurement of the resistance of a boundary or fault in such a compound. On elemental metals' clean boundaries this method missed its lab check, as in earlier studies, since real polycrystals resisted up to several times as much.", "doubts": ["Some of these results are doubtful; see the notes after them."], "results": {"r²SCAN": {"specific_resistance_fOhm_m2": 2.25, "conductance_per_fOhm_m2": 0.3205, "perfect_crystal's_ballistic_conductance_per_fOhm_m2": 1.14, "percent_of_channels_reflected": 72.0, "change_in_the_resistance_on_every_other_k_point_percent": 0.2}, "PBEsol": {"specific_resistance_fOhm_m2": 2.1, "conductance_per_fOhm_m2": 0.3369, "perfect_crystal's_ballistic_conductance_per_fOhm_m2": 1.15, "percent_of_channels_reflected": 70.7, "change_in_the_resistance_on_every_other_k_point_percent": 0.3}, "LAK": {"specific_resistance_fOhm_m2": 2.37, "conductance_per_fOhm_m2": 0.308, "perfect_crystal's_ballistic_conductance_per_fOhm_m2": 1.14, "percent_of_channels_reflected": 72.9, "change_in_the_resistance_on_every_other_k_point_percent": -0.1}, "PBEsol+SOC": {"specific_resistance_fOhm_m2": 2.11, "conductance_per_fOhm_m2": 0.3328, "perfect_crystal's_ballistic_conductance_per_fOhm_m2": 1.12, "percent_of_channels_reflected": 70.3, "change_in_the_resistance_on_every_other_k_point_percent": 0.1}}, "range_across_methods_as_percent_of_their_mean": 12.1, "resistivity_that_one_such_boundary_across_a_line_every_10_nm_would_add_uOhm_cm": {"r²SCAN": 22.5, "PBEsol": 21.0, "LAK": 23.7, "PBEsol+SOC": 21.1}, "copper_calculated_likewise": {"boundary": "Σ5 (210)[001] symmetric tilt boundary", "specific_resistance_fOhm_m2": {"r²SCAN": 0.142, "PBEsol": 0.14, "LAK": 0.146}, "this_boundary's_over_that": {"r²SCAN": 16, "PBEsol": 15, "LAK": 16}}, "the_boundary": {"about": "In r²SCAN, for the clean boundary in the periodic bicrystal. A bond joins unlike atoms within 2.83 Å. An atom is disturbed if its neighbours lie, as a root mean square, over a tenth of the shortest bond from their places in either grain. The grains are distorted even in their middles, so the bicrystal's two boundaries interact. ", "lattice_constants_A": [4.525, 4.525, 4.525], "energy_J_m2": 1.887, "excess_volume_A3_per_A2": 0.89, "repeat's_area_A2": 41.9, "the_boundary's_plane_is": "no mirror or glide plane", "disturbed_atoms_per_nm2": 52.5, "net_bonds_missing_per_nm2": 23.9, "shortest_distances_A": {"bicrystal": {"Hf–Hf": 3.07, "Hf–N": 2.04, "N–N": 2.88}, "bulk": {"Hf–Hf": 3.2, "Hf–N": 2.26, "N–N": 3.2}}}, "its_electrons": {"method": "r²SCAN", "percent_reflected_at_0.15_eV_below_the_Fermi_level_at_it_and_0.15_eV_above": [72, 72, 71]}, "structure": {"repeat_in_the_plane_A": [[3.1999, 0.0, 0.0], [1.5999, 13.0961, 0.0]], "lower_crystal": {"fills_the_heights_below_A": 0.484, "vectors_A": [[-3.1999, 0.0, 0.0], [1.5999, -13.0961, 0.0], [-1.5999, 5.2775, 0.5529]], "atoms_A": [["Hf", 0.8, 1.558, 6.704], ["N", 0.8, 3.121, 10.297]]}, "atoms_between_A": [["Hf", 4.0, 8.984, 0.638], ["N", 0.8, 5.078, 0.903], ["Hf", 0.8, 1.16, 1.175], ["N", 2.4, 10.349, 1.46], ["Hf", 2.4, 6.458, 1.72], ["N", 2.4, 2.528, 2.002], ["Hf", 4.0, 11.705, 2.3], ["N", 4.0, 7.822, 2.557], ["Hf", 0.8, 3.901, 2.821], ["N", 0.8, -0.03, 3.114], ["Hf", 2.4, 9.174, 3.419], ["N", 2.4, 5.289, 3.642], ["Hf", 2.4, 1.336, 3.933], ["N", 4.0, 10.532, 4.256], ["Hf", 4.0, 6.665, 4.485], ["N", 0.8, 2.748, 4.715], ["Hf", 2.4, 11.907, 5.071], ["N", 2.4, 8.016, 5.358], ["Hf", 2.4, 4.115, 5.564], ["N", 2.4, 0.135, 5.926], ["Hf", 4.0, 9.377, 6.227], ["N", 0.8, 5.493, 6.372], ["Hf", 0.8, 1.549, 6.606], ["N", 2.4, 10.713, 7.103], ["Hf", 2.4, 6.828, 7.264], ["N", 2.4, 2.895, 7.456], ["Hf", 4.0, 12.065, 7.924], ["N", 4.0, 8.184, 8.163], ["Hf", 0.8, 4.286, 8.259], ["N", 0.8, 0.378, 8.533], ["Hf", 2.4, 9.516, 9.101], ["N", 2.4, 5.594, 9.179], ["Hf", 2.4, 1.723, 9.406], ["N", 4.0, 10.924, 9.882], ["Hf", 4.0, 6.929, 10.103], ["N", 0.8, 3.074, 10.079], ["N", 2.4, 8.179, 11.027], ["Hf", 2.4, 4.331, 11.035], ["N", 2.4, 0.453, 11.02], ["Hf", 2.4, 12.146, 11.153], ["Hf", 4.0, 9.549, 11.824], ["N", 0.8, 5.629, 11.965], ["Hf", 2.4, 1.527, 12.758], ["Hf", 2.4, 7.006, 12.889], ["N", 0.8, 0.161, 13.483], ["N", 4.0, 8.218, 13.653], ["Hf", 0.8, 4.188, 13.768], ["Hf", 4.0, 11.843, 14.179], ["N", 2.4, 2.737, 14.677], ["N", 2.4, 10.548, 15.138], ["Hf", 0.8, 1.363, 15.412], ["Hf", 4.0, 9.057, 15.577], ["N", 0.8, 5.125, 15.749], ["N", 4.0, 13.031, 16.152], ["Hf", 2.4, 3.912, 16.462], ["N", 2.4, 7.865, 16.662], ["Hf", 2.4, 11.688, 17.039], ["Hf", 0.8, 6.454, 17.378], ["N", 0.8, 2.512, 17.339], ["N", 4.0, 10.313, 17.771], ["Hf", 2.4, 1.128, 18.155], ["N", 2.4, 5.118, 18.358], ["Hf", 2.4, 9.01, 18.628], ["N", 2.4, 12.882, 18.966], ["Hf", 0.8, 3.725, 19.231], ["N", 4.0, 7.615, 19.399], ["Hf", 4.0, 11.529, 19.763], ["N", 2.4, 2.352, 20.048], ["Hf", 2.4, 6.285, 20.276], ["N", 2.4, 10.165, 20.589], ["Hf", 0.8, 0.981, 20.864], ["N", 0.8, 4.911, 21.123], ["Hf", 4.0, 8.788, 21.391], ["N", 4.0, 12.709, 21.711], ["Hf", 2.4, 3.538, 21.972], ["N", 2.4, 7.436, 22.239], ["Hf", 2.4, 11.324, 22.525], ["N", 0.8, 2.152, 22.795], ["Hf", 0.8, 6.065, 23.055], ["N", 4.0, 9.959, 23.334], ["Hf", 2.4, 0.793, 23.646], ["N", 2.4, 4.706, 23.906], ["Hf", 2.4, 8.612, 24.175], ["N", 2.4, 12.514, 24.449], ["Hf", 0.8, 3.334, 24.729], ["N", 4.0, 7.237, 25.003], ["Hf", 4.0, 11.145, 25.27], ["N", 2.4, 1.969, 25.563]], "upper_crystal": {"fills_the_heights_above_A": 25.698, "vectors_A": [[3.1999, 0.0, 0.0], [-1.5999, 13.0961, 0.0], [1.5999, -5.2775, 0.5529]], "atoms_A": [["Hf", 4.0, 11.538, 19.755], ["N", 4.0, 9.975, 23.349]]}}, "notes_on_the_results": {"doubts": ["In the transmission's longer slab r²SCAN leaves a force of 0.27 eV/Å on a relaxed atom."]}, "run_times": ["r²SCAN relaxation between two leads, in our DFT code (138 atoms): 1,091 s on 32 vCPUs (Intel Xeon).", "r²SCAN transmission in our DFT code (196 atoms): 144 s on one H100.", "PBEsol transmission in our DFT code (196 atoms): 139 s on one H100.", "LAK transmission in our DFT code (196 atoms): 172 s on one H100.", "transmission in our DFT code, with no result as it ran out of memory: 190 s on one H100.", "PBEsol+SOC transmission in our DFT code, in which at least one calculation stopped for want of memory: 2 s on 32 vCPUs (AMD EPYC).", "PBEsol+SOC transmission in our DFT code (196 atoms): 1,162 s on one H100."]}